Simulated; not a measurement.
{"formula": "Y3ScCu4", "space_group": "P4/mmm", "property": "plasma frequency and Fermi velocity", "method": {"name": "r²SCAN", "program": "The DFT code and BoltzTraP2 26.3.1", "known_error": "In our tests on 28 metals, its plasma frequencies missed the measured ones by 13% in the median and were mostly too high, most of all in the magnets Fe and FeSn, at 1.7 and 2.6 times the measured."}, "notes": ["BoltzTraP2 interpolated the bands from 144 irreducible k-points. The sums over the Fermi surface are at 300 K, without spin–orbit coupling. The plasma frequency is Drude's, unscreened. All electrons are taken to have one mean free path λ, which isn't calculated. Correlations that make electrons heavier are left out."], "structure": {"cell": {"a": 3.405, "c": 13.653}, "sites": [["Y", "1a", 0, 0, 0], ["Y", "2g", 0, 0, 0.2574], ["Sc", "1b", 0, 0, 0.5], ["Cu", "2h", 0.5, 0.5, 0.1273], ["Cu", "2h", 0.5, 0.5, 0.3949]], "relaxed_in": "r²SCAN", "starting_structure": "a calculated one from the Alexandria database"}, "values": {"plasma_frequency_eV": 4.85, "rms_fermi_velocity_1e5_m_per_s": 5.65, "resistivity_times_mean_free_path_1e-16_ohm_m2": 12.0, "lowest_plasma_frequency_eV": 4.1, "highest_plasma_frequency_eV": 5.18, "resistivity_times_mean_free_path_along_best_axis_1e-16_ohm_m2": 10.5, "resistivity_times_mean_free_path_along_worst_axis_1e-16_ohm_m2": 16.8}, "ground_state": {"method": "r²SCAN", "program": "dft", "energy_above_hull_meV_per_atom": 23, "magnetic_order": "none"}, "notes_on_the_results": {"notes": ["The plasma frequency is 5.18 eV in the ab plane and 4.10 along c, with a root mean square of 4.85. On their own k-mesh, these sums have 0.56 states per eV and atom at the Fermi level.", "The resistivity times λ is 10.5 × 10⁻¹⁶ Ω m² in the ab plane and 16.8 along c, with a harmonic mean of 12.0."]}, "run_times": {"this_property": ["r²SCAN single point with band energies, 2 runs (8 atoms, 256 k-points): 18 s (bands at 144 k-points) and 19 s (bands at 63 k-points) on 4 vCPUs (AMD EPYC).", "r²SCAN single point with band energies (8 atoms, 256 k-points, bands at 320 k-points): 10 s on 16 vCPUs (AMD EPYC).", "BoltzTraP2, band interpolation and Boltzmann transport, 2 runs (8 atoms, 8 bands): 6 s (63 irreducible k-points) and 7 s (144 irreducible k-points) on 4 vCPUs (AMD EPYC).", "Together these used 6.0 vCPU-minutes."]}}